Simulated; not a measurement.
{"formula": "HgCd5O6", "space_group": "C2/m", "property": "electric field gradients and quadrupole couplings", "method": {"name": "r²SCAN", "program": "dft", "known_error": "These runs use's own PAW data, which differ from the ground state's."}, "notes": ["The gradients are for atoms at rest. Vzz is the tensor's principal value of largest size. A coupling is the size of eQVzz/h, for the isotope's tabulated quadrupole moment Q (Stone, IAEA, INDC(NDS)-0833, 2021). A site's number counts its element's sites in the structure's order.", "Spin–orbit coupling is left out, which can move the gradients at and beside Hg. In our tests it moved some heavy elements' by next to nothing, and Bi's in Bi₂Se₃ by over half.", "We haven't compared a gradient at Hg with measurement, so the known error doesn't cover it."], "caution": "The crystal's structure or ground state is in some doubt; see the notes after the results.", "structure": {"cell": {"a": 5.806, "b": 10.03, "c": 5.803, "beta": 109.75}, "sites": [["Hg", "2a", 0, 0, 0], ["Cd", "2d", 0, 0.5, 0.5], ["Cd", "4g", 0, 0.3334, 0], ["Cd", "4h", 0, 0.1653, 0.5], ["O", "4i", 0.2578, 0, 0.742], ["O", "8j", 0.2458, 0.3292, 0.7473]], "relaxed_in": "r²SCAN", "starting_structure": "a calculated one from the Alexandria database"}, "values": {"sites": {"Hg": {"Vzz_1e21_V_per_m2": 4.02, "asymmetry": 0.31, "Vzz_axis": "towards a neighbouring O", "isotope": "201Hg", "quadrupole_coupling_size_MHz": 37.6, "highest_NQR_line_MHz": 19.1}, "Cd1": {"Vzz_1e21_V_per_m2": -3.63, "asymmetry": 0.49}, "Cd2": {"Vzz_1e21_V_per_m2": -0.91, "asymmetry": 0.41}, "Cd3": {"Vzz_1e21_V_per_m2": 1.81, "asymmetry": 0.22}, "O1": {"Vzz_1e21_V_per_m2": 1.15, "asymmetry": 0.29, "isotope": "17O", "quadrupole_coupling_size_MHz": 0.71, "highest_NQR_line_MHz": 0.21}, "O2": {"Vzz_1e21_V_per_m2": 1.96, "asymmetry": 0.03, "isotope": "17O", "quadrupole_coupling_size_MHz": 1.22, "highest_NQR_line_MHz": 0.365}}}, "ground_state": {"method": "r²SCAN", "program": "dft", "energy_above_hull_meV_per_atom": 39, "magnetic_order": "none"}, "notes_on_the_results": {"notes": ["At Cd1, Cd2, Cd3, O1 and O2, a coarser mesh of k-points may change the gradient by up to a quarter, or by 0.04 × 10²¹ V/m² where it is small.", "The remaining notes are on the crystal's structure and ground state.", "The ground state's bands, in r²SCAN, touch or overlap only slightly, and that functional can close a real gap."]}, "run_times": {"this_property": ["r²SCAN single point with electric field gradients (12 atoms, 11×11×11 k-mesh): 17 s on 16 vCPUs (Intel Xeon).", "r²SCAN single point with electric field gradients on a coarser k-mesh as a check (12 atoms, 576 k-points): 46 s on 4 vCPUs (Intel Xeon).", "Together these used 7.6 vCPU-minutes."]}}